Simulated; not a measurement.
{"formula": "Bi14PdBr16", "space_group": "P-1", "property": "refractive index and optical absorption", "method": {"name": "r²SCAN+rVV10 by independent particles, moved to HSE06's gap, without excitons, local fields, phonons or spin–orbit coupling", "program": "dft", "known_error": "In our tests on 54 crystals with direct gaps over 1.2 eV, it missed the refractive index measured below the gap by 3% on average, while Abbe numbers were about a quarter too high, and absorption near the edge was often only half the measured."}, "notes": ["If p, d or f levels of Bi form a band edge, spin–orbit coupling mixes them, which can brighten a weak or forbidden transition, though not one that parity forbids, and can shrink the spread between polarisations.", "The onsets share the error of HSE06's gap. In our tests on nine compounds of Pd, Pt or Ir without moments, none an oxide, fluoride or chloride, HSE06 missed the measured gap by 0.3 eV on average, either way.", "Coordinates of k are in the reciprocal axes of the conventional cell.", "The remaining notes are on the crystal's structure and ground state.", "Without spin–orbit coupling, the gap in r²SCAN+rVV10 of a compound of Pb, Bi or Po can be far wider than the real one, as it is in PbTe and Bi₂Te₃.", "With spin–orbit coupling a gap in r²SCAN+rVV10 is usually too narrow, so it needn't be nearer the real one than the gap without."], "caution": "Some of these results are doubtful; see the notes after them.", "values": {"refractive_index_at_long_wavelengths": 2.83, "electronic_permittivity": 8.01, "refractive_index_at_589_nm": 3.33, "refractive_index_at_589_nm_by_polarisation": {"at 53° from a": 3.05, "at 14° from b": 3.39, "at 37° from a": 3.55}, "birefringence_at_long_wavelengths": 0.149, "birefringence_at_589_nm": 0.496, "abbe_number": null, "onset_of_direct_absorption_at_1_per_μm_eV": 1.67, "onset_above_band_gap_eV": 0.12, "onset_of_direct_absorption_at_10_per_μm_eV": 2.1, "direct_absorption_at_589_nm_per_μm": 10, "efficiency_of_an_ideal_solar_cell_0.5_μm_thick_by_direct_absorption_percent": 27.9}, "structure": {"cell": {"a": 10.794, "b": 10.954, "c": 11.129, "alpha": 118.42, "beta": 108.94, "gamma": 91.59}, "sites": [["Bi", "2i", 0.0001, 0.8112, 0.699], ["Bi", "2i", 0, 0.3056, 0.0927], ["Bi", "2i", 0.1546, 0.9389, 0.236], ["Bi", "2i", 0.1556, 0.1248, 0.8945], ["Bi", "2i", 0.2538, 0.9022, 0.9875], ["Bi", "2i", 0.351, 0.3937, 0.7857], ["Bi", "2i", 0.3751, 0.6596, 0.5256], ["Pd", "1a", 0, 0, 0], ["Br", "2i", 0.1288, 0.6733, 0.3637], ["Br", "2i", 0.1688, 0.1374, 0.6001], ["Br", "2i", 0.2056, 0.515, 0.6165], ["Br", "2i", 0.205, 0.4743, 0.9618], ["Br", "2i", 0.3684, 0.3752, 0.2928], ["Br", "2i", 0.4213, 0.9249, 0.7734], ["Br", "2i", 0.4943, 0.2141, 0.5792], ["Br", "2i", 0.4948, 0.3026, 0.9839]], "relaxed_in": "r²SCAN+rVV10", "starting_structure": "a measured one from the Crystallography Open Database"}, "ground_state": {"method": "r²SCAN+rVV10", "program": "dft", "energy_above_hull_meV_per_atom": 17, "magnetic_order": "none"}, "notes_on_the_results": {"notes": ["Every transition is moved up by 0.28 eV, which makes the least direct gap 1.55 eV, as in HSE06. That is also its band gap.", "The transition across r²SCAN+rVV10's least direct gap, at the zone-boundary point k = (0.5, 0, −0.5), is forbidden or nearly so: its Kane energy 2|p|²/m is under 0.01 eV. The first transition at that point whose mean Kane energy is 1 eV or more lies 0.50 eV higher.", "Some polarisation reaches 1 per μm at 1.65 eV, and at 1.82 eV all of them do, a spread of 0.17 eV. The first polarisation lies at 30° from c and the last at 37° from a, 86° apart.", "Up to 9 eV, the mean ε₂, smoothed by 0.1 eV, has peaks of 3.4 at 2.3 eV and 12 at 4.3 eV.", "Light of 589 nm lies above the direct gap, so the index there is the real part of a complex one, which we haven't tested and which can change fast with the wavelength. The mean index doesn't rise from 656 nm to 486, where it is 3.28 and 3.15, so it has no Abbe number.", "Sunlight (AM1.5G) offers 27.3 mA/cm² above the band gap of 1.55 eV, of which a film 500 nm thick on a mirror, with no reflection at its front, absorbs 24.3. With only the radiative loss of a perfect absorber with that gap, a film's efficiency would be 27.9%.", "Spin–orbit coupling, which is left out, narrows the least direct gap by 0.41 eV, and may move the onsets by as much. A solar cell's efficiency could be far from this one.", "The remaining notes are on the crystal's structure and ground state.", "The ground state's band edges weren't searched for again with spin–orbit coupling, so its gap with that may be too wide."]}, "run_times": {"this_property": ["HSE06 single point with band energies (31 atoms, 8 k-points, bands at 4 k-points): 59 s on 32 vCPUs (AMD EPYC).", "r²SCAN+rVV10 single point with independent-particle optics (31 atoms, 3×3×3 k-mesh, 357 bands, k·p interpolation between the k-points): 2.0 min on 16 vCPUs (AMD EPYC).", "r²SCAN+rVV10 single point with independent-particle optics (31 atoms, 3×3×3 k-mesh, 1 k-point for the optics, 56 empty bands): 64 s on 16 vCPUs (Intel Xeon).", "Together these used 81 vCPU-minutes."]}}